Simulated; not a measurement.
{"film": "amorphous In–Ga oxide (In:Ga = 1:5)", "defect": "one added H", "method": "Plane-wave PAW DFT in VASP 6.6.1, with the potentials In_d, Ga_d_GW, Zn, O and H, at 450 eV, in a periodic amorphous cell of about 72 metal atoms, made self-consistent at the one k-point (¼, ¼, ¼). Each run begins with a rough one in PBEsol, which in a charged cell gives a BRMIX warning, as it starts from neutral atoms. Every run is a single point at a structure that r²SCAN relaxed in our DFT code, in a cell that a learned potential had quenched. A defect's structure is a minimum from a search about one site. It needn't be the lowest there, nor its charge the stable one. The cell has one defect for about 100 O, and a uniform background cancels any charge. Its O are matched to the perfect film's by the least movement, which also names any vacant site, and a distance from the defect is from the nearest of that site and its H. r²SCAN and LAK are meta-GGAs, and HSE06 is a screened hybrid. A shift is a core electron's binding energy, as XPS sees it, less its element's mean in the perfect cell. An initial-state shift has no hole, and is that of the depth of r²SCAN's 1s level, for the metals too. A shift with the hole comes from the cost in total energy of taking an electron from one atom's O 1s, In 3d, Ga 2p or Zn 2p shell and out of the cell, while the valence electrons relax, without spin, and the atoms and the other core electrons are held. That cost less the 1s level's depth is set against its mean over eight O, or two atoms of that metal, drawn at random from the perfect cell, and the difference is added to the initial-state shift. A defect's cell is aligned with the perfect one on the levels of the half of the atoms that lie furthest from the defect. The atoms described are any hydroxyl's O, the nearest metal to any H on metal and, where electrons are trapped, the nearby metal or pair of metals whose spheres gain most s electrons in r²SCAN. Beside an H, those must also match the metals that hold the electrons in our DFT code. If that leaves no O or no metal, the most changed one is added, which is that within 4 Å whose 1s level the defect moves most, up or down. In, Ga and Zn count as bonded to O within 2.65, 2.35 and 2.5 Å, and to H within 2.45, 2.2 and 2.25, and H to O within 1.3.", "film's_making": "The film is modelled by 8 cubic, periodic and stoichiometric cells of 180 atoms, with no surface and no hydrogen of their own. A learned potential cooled each from a melt, at 10 K/ps from 1,900 to 700 K, at no pressure. r²SCAN relaxed the cells to zero pressure, though a cube keeps a shear stress of about 1 GPa, and aged them: it put a vacancy (neutral, and +2) or a proton at each O, or a hydride beside each metal atom, relaxed, undid that and relaxed again, and kept any form that was over 0.04 eV lower with no O–O or metal–metal bond. A wider search can still find lower ones. A sputtered or ALD film isn't made so, and its structure may differ.", "known_errors": "An initial-state shift can have the wrong sign beside a defect: in our first 450 or so defects, r²SCAN's hole added 0.4 to 1.0 eV at a hydroxyl, and took 0.3 to 1.0 eV from a metal with trapped electrons, 0.2 ± 0.1 from a hydride's metal and 0.1 ± 0.2 from an O beside a vacancy. Beside a charged defect that was alone, with no free carriers, the shifts would be roughly 0.2 eV higher for each positive charge and lower for each negative one, which can be 100% of them, and that isn't added. The few drawn atoms leave the zero of the shifts with a hole unsure by about 0.04 eV, or 8% of a shift of 0.5 eV. In five defects' cells, a cutoff of 600 eV or four k-points moved r²SCAN's shifts by at most 0.01 eV, or 2% of their mean size. Between gases, such shifts were within about 5% of those of PySCF with all electrons, though each metal had only two or three gases. No larger cell was tried, and no second code has repeated a film.", "lab_check": "Against hydroxyls' measured O 1s shifts in eight crystalline hydroxides and oxyhydroxides, r²SCAN's were 14% (0.16 eV) off on average, mostly too small, which passes our bar of 25%. LAK's and HSE06's were 12% off. In amorphous InGaZnO₄, ZnGa₂O₄ and ZnAl₂O₄, seven separations of O 1s from a metal's line, less the same in that metal's own oxide, were 92% (0.23 eV) off in r²SCAN, which misses that bar, though the sources themselves scatter by 0.1 to 0.3 eV. The shifts of metal–metal bonds in GaSe and InSe had the right sign and were 33% too small, but are too few for a test. No shift at a vacancy or a hydride was checked.", "series": "XPS shifts: added H atoms in amorphous In–Ga oxide (In:Ga = 1:5)", "cell": {"name": "cell 5, site 150", "atoms_with_no_defect": "In12 Ga60 O108", "side_Å": 12.96, "film's_density_g/cm³": 5.5}, "charge": "−1", "hydrogen_is": "a hydroxyl", "atoms_within_4_Å_of_the_defect_or_described_below,_by_their_numbers_in_this_cell,_xyz_in_Å": "H 180: 0.00 0.00 0.00; O 176: -0.28 -0.80 -0.47; O 121: 0.29 -0.48 2.01; Ga 23: -0.51 -1.94 1.10; O 150: -1.33 1.79 0.73; O 106: 1.28 2.13 0.46; Ga 58: -0.53 1.16 2.33; Ga 37: -1.38 -0.19 -2.27; Ga 21: -0.04 2.64 -0.70; O 179: -0.73 1.65 -2.14; In 3: 1.47 -1.59 -1.81; O 175: 2.30 0.38 -1.79; O 102: -2.88 -0.18 -1.05; Ga 52: -3.02 1.11 0.26; O 152: 0.24 -0.48 -3.25; Ga 38: 2.04 0.07 2.70; Ga 27: 0.99 1.32 -3.04; O 155: -2.21 -1.93 1.85; O 99: 3.30 -0.05 1.25; In 7: 3.18 1.54 -0.14; O 145: 1.08 1.71 3.06; O 91: -1.85 -2.03 -2.53; O 126: 1.38 2.97 -2.03; O 144: -0.97 -3.73 0.08; O 111: 0.44 -3.27 2.02; Ga 71: 0.47 -3.92 -1.13", "about_this_form": ["Its H is bonded as at charge +1, and metals nearby trap the two further electrons. Except in Ga-rich films with no In, such forms nearly always lie over their site's form at +1 in HSE06, even with the Fermi level at the conduction edge.", "The film doesn't go back once this defect is undone, so its changes include a lasting rearrangement."], "atoms": [{"line": "O 1s of atom 176", "is": "a hydroxyl's O", "neighbours_(and_how_many_O_each_metal_has)": "Ga at 1.96 Å (5 O), Ga at 2.20 Å (6 O), In at 2.34 Å (4 O); H at 0.970 Å", "from_the_defect_Å": 0.97, "in_the_perfect_film": "Ga at 1.85 Å (4 O), Ga at 1.96 Å (5 O), In at 2.04 Å (5 O)", "moved_from_there_Å": 1.66, "initial-state_shift_in_r²SCAN_eV": 0.63, "of_which_the_change_from_the_perfect_film_eV": 0.63, "shift_with_the_hole_eV": {"r²SCAN": 1.02, "LAK": 1.13, "HSE06": 1.0}}, {"line": "In 3d of atom 3", "is": "a metal with a share of the trapped electrons", "neighbours": "O at 2.15, 2.20, 2.33 and 2.34 Å; nearest metal Ga at 2.62 Å", "from_the_defect_Å": 2.82, "in_the_perfect_film": "O at 2.04, 2.13, 2.19, 2.21 and 2.23 Å; nearest metal In at 3.15 Å", "moved_from_there_Å": 0.34, "s_electrons_gained_in_r²SCAN": 0.21, "initial-state_shift_in_r²SCAN_eV": 0.25, "of_which_the_change_from_the_perfect_film_eV": -0.31, "shift_with_the_hole_eV": {"r²SCAN": -0.26, "LAK": -0.25, "HSE06": -0.31}}, {"line": "Ga 2p of atom 71", "is": "a metal with a share of the trapped electrons", "neighbours": "O at 1.86, 1.89 and 1.90 Å; nearest metal In at 2.62 Å", "from_the_defect_Å": 4.11, "in_the_perfect_film": "O at 1.85, 1.86, 1.95, 1.96 and 2.32 Å; nearest metal Ga at 3.04 Å", "moved_from_there_Å": 0.77, "s_electrons_gained_in_r²SCAN": 0.09, "initial-state_shift_in_r²SCAN_eV": 0.02, "of_which_the_change_from_the_perfect_film_eV": -0.06, "shift_with_the_hole_eV": {"r²SCAN": -0.48, "LAK": -0.55, "HSE06": -0.48}}], "other_atoms_within_4_Å": {"columns": "the atom (and its neighbours), its distance from the defect in Å, its initial-state shift in r²SCAN, and the change in that from the perfect film, in eV", "rows": ["O 121 (Ga3) 2.09 -0.46 -0.22", "Ga 23 (5 O, was 4 O) 2.29 -0.09 0.21", "O 150 (Ga3) 2.34 0.32 0.02", "O 106 (In2Ga) 2.53 -0.32 0.21", "Ga 58 (4 O) 2.65 -0.04 0.07", "Ga 37 (6 O, was 5 O) 2.67 -0.36 -0.16", "Ga 21 (5 O) 2.73 0.04 0.07", "O 179 (Ga4) 2.80 0.29 -0.06", "O 175 (In2Ga2) 2.94 0.14 -0.16", "O 102 (Ga3) 3.07 -0.31 -0.25", "Ga 52 (4 O) 3.23 -0.09 -0.11", "O 152 (InGa2, was In2Ga2) 3.29 -0.67 -0.38", "Ga 38 (5 O) 3.38 -0.19 0.05", "Ga 27 (5 O) 3.46 -0.12 -0.06", "O 155 (InGa2) 3.46 -0.08 0.07", "O 99 (InGa2) 3.53 0.28 0.09", "In 7 (5 O) 3.54 0.00 0.10", "O 145 (InGa2) 3.67 -0.56 0.08", "O 91 (InGa2) 3.73 -0.27 0.01", "O 126 (Ga3) 3.85 -0.33 0.00", "O 144 (Ga3, was Ga2) 3.86 0.03 0.43", "O 111 (Ga3) 3.87 -0.28 -0.11"]}, "initial-state_shifts_in_r²SCAN_of_the_cell's_107_O_other_than_a_hydroxyl's": {"mean_change_from_the_perfect_film_of_the_14_within_4_Å_eV": -0.02, "greatest_eV": {"here": 0.8, "at_the_same_sites_in_the_perfect_film": 0.7}, "number_over_+0.8_eV": {"here": 0, "at_the_same_sites_in_the_perfect_film": 0}}, "rough_addition_to_the_shifts_beside_the_defect_if_it_were_alone,_with_no_background_or_free_carriers,_as_a_point_charge_in_the_film's_calculated_static_permittivity_eV": -0.22, "mean_seconds_for_one_hole_on_16_vCPUs,_with_the_last_two_starting_from_r²SCAN's_orbitals": {"the start in PBEsol": 284, "r²SCAN": 398, "LAK": 462, "HSE06": 3029}, "run_times": ["r²SCAN ground state, with core levels and field gradients, in VASP, 2 runs (180 to 181 atoms): 594 to 736 s each on 16 vCPUs (AMD EPYC).", "single points with a core hole in r²SCAN, then LAK, then HSE06, in VASP, 3 runs (181 atoms): 3,452 to 4,921 s each on 16 vCPUs (AMD EPYC, Intel Xeon).", "LAK ground state, with core levels and field gradients, in VASP (181 atoms): 752 s on 16 vCPUs (Intel Xeon).", "HSE06 ground state, with core levels and field gradients, in VASP (181 atoms): 3,138 s on 16 vCPUs (Intel Xeon)."]}